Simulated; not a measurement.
{"material": "amorphous Mg₂Nb₂O₇ on 4H-SiC", "family": "amorphous insulators on GaN and silicon carbide", "design": {"channel": "4H-SiC", "host": "Mg", "guest": "Nb", "share": 0.5, "nitrogen": 0}, "what": "one periodic stack of amorphous Mg₂Nb₂O₇ and 4H-SiC(0001), with two interfaces", "formula": "Mg18Nb18C120H24O75Si120", "method": "Quenched from the melt with the learned potential PET-MAD, and partly relaxed in r²SCAN with the channel's inner planes held. The barriers use this stack's line-up, HSE06 edges for the channel, and dielectric-dependent PBE0 edges for the vibrating glass. The channel is two mirrored halves, whose backs are capped with hydrogen and face each other across a gap.", "check_against_measurements": {"summary": "Barriers for holes were compared with 18 photoemission values from three groups, mostly of simple oxides on GaN. A change of insulator within one group's values was 0.63 eV off, against 1.03 eV for predicting no change, but among the metal oxides alone it was hardly better than predicting no change. Barriers for electrons failed the same check (1.6 eV off, no better than no change), and oxynitrides, the interface's own dipole and the other properties are unchecked.", "properties": {"barrier for holes": {"bar": "missed, with an error in a change of 0.63 eV, where 0.5 was allowed and predicting no change gives 1.03", "least_change_taken_as_resolved": "0.65 eV"}}, "failed": {"barrier for electrons": "an error in a change of 1.63 eV, against a bar of 0.50 and 1.60 for predicting no change"}}, "known_limit": "Against 12 measured cases on GaN and SiC, ten of this method's conduction edges were within about 0.8 eV, as often high as low. MgO's was about 3 eV too low, and that of an oxide of Al and Ti 1.5 eV too high. So a change in the barrier for electrons between insulators was no better than predicting none.", "caveats": ["By our own rule, a cell is partly crystallised if its cations' strongest Bragg peak is over half a perfect crystal's. Glassy ones have 0.15 to 0.4 of it, and some lie between.", "The hybrid's gaps of these glasses can miss those of real films by about 2 eV either way. Silica's is 9.9 eV against a measured 8.9 (Afanas'ev and Stesmans, 2000), and MgO's barriers on GaN are 2.3 eV for holes and 0.1 for electrons, against a measured 1.2 and 2.8 (Supardan and colleagues, 2019)."], "quench_ps": 14.4, "partly_crystallised": false, "strongest_bragg_peak_of_the_cations": 0.23, "barriers_ev": {"electrons": -0.139, "holes": 2.682}, "r2scan_gap_at_one_k_point_ev": 1.718, "largest_force_left_ev_angstrom": 0.076, "structure_from_learned_potential": {"lattice_angstrom": [[9.228, 5.328, 0.0], [-9.228, 5.328, 0.0], [0.0, 0.0, 45.749]], "sites_fractional": [["Si", 0.0031, 0.5032, 0.5982], ["Si", 0.1683, 0.8358, 0.5986], ["Si", 0.0011, 0.0034, 0.5995], ["Si", 0.1693, 0.3349, 0.6003], ["Si", 0.3307, 0.6668, 0.5996], ["Si", 0.3369, 0.1699, 0.5985], ["Si", 0.5015, 0.5021, 0.5985], ["Si", 0.6687, 0.8355, 0.5985], ["Si", 0.4982, 0.0021, 0.5994], ["Si", 0.6651, 0.3345, 0.5983], ["Si", 0.8343, 0.6696, 0.5988], ["Si", 0.8309, 0.167, 0.6004], ["C", 0.1682, 0.6699, 0.5848], ["C", 0.333, 0.0019, 0.5849], ["C", 0.1687, 0.1682, 0.5857], ["C", 0.3347, 0.5026, 0.5857], ["C", 0.4996, 0.8344, 0.5865], ["C", 0.5002, 0.3359, 0.5847], ["C", 0.6675, 0.6681, 0.585], ["C", 0.8344, 0.0018, 0.5852], ["C", 0.6649, 0.1679, 0.5856], ["C", 0.8341, 0.5016, 0.5855], ["C", 0.0011, 0.8357, 0.5857], ["C", 0.0012, 0.3345, 0.5862], ["Si", 0.1671, 0.6672, 0.5438], ["Si", 0.3331, 0.0004, 0.5439], ["Si", 0.1668, 0.1669, 0.5443], ["Si", 0.3333, 0.5004, 0.5443], ["Si", 0.4998, 0.8335, 0.5445], ["Si", 0.4997, 0.3336, 0.5437], ["Si", 0.6668, 0.6669, 0.5439], ["Si", 0.8336, 0.0004, 0.5442], ["Si", 0.6663, 0.1667, 0.5443], ["Si", 0.8334, 0.5001, 0.544], ["Si", 0.0002, 0.8339, 0.5442], ["Si", 0.0002, 0.3332, 0.5446], ["C", 0.1667, 0.5, 0.5303], ["C", 0.3333, 0.8333, 0.5303], ["C", 0.1667, 1.0, 0.5303], ["C", 0.3333, 0.3333, 0.5303], ["C", 0.5, 0.6667, 0.5303], ["C", 0.5, 0.1667, 0.5303], ["C", 0.6667, 0.5, 0.5303], ["C", 0.8333, 0.8333, 0.5303], ["C", 0.6667, 1.0, 0.5303], ["C", 0.8333, 0.3333, 0.5303], ["C", 0.0, 0.6667, 0.5303], ["C", 0.0, 0.1667, 0.5303], ["Si", 0.1667, 0.5, 0.4889], ["Si", 0.3333, 0.8333, 0.4889], ["Si", 0.1667, 1.0, 0.4889], ["Si", 0.3333, 0.3333, 0.4889], ["Si", 0.5, 0.6667, 0.4889], ["Si", 0.5, 0.1667, 0.4889], ["Si", 0.6667, 0.5, 0.4889], ["Si", 0.8333, 0.8333, 0.4889], ["Si", 0.6667, 1.0, 0.4889], ["Si", 0.8333, 0.3333, 0.4889], ["Si", 0.0, 0.6667, 0.4889], ["Si", 0.0, 0.1667, 0.4889], ["C", 0.1667, 0.6667, 0.4752], ["C", 0.3333, 0.0, 0.4752], ["C", 0.1667, 0.1667, 0.4752], ["C", 0.3333, 0.5, 0.4752], ["C", 0.5, 0.8333, 0.4752], ["C", 0.5, 0.3333, 0.4752], ["C", 0.6667, 0.6667, 0.4752], ["C", 0.8333, 0.0, 0.4752], ["C", 0.6667, 0.1667, 0.4752], ["C", 0.8333, 0.5, 0.4752], ["C", 0.0, 0.8333, 0.4752], ["C", 0.0, 0.3333, 0.4752], ["Si", 0.1667, 0.6667, 0.4339], ["Si", 0.3333, 0.0, 0.4339], ["Si", 0.1667, 0.1667, 0.4339], ["Si", 0.3333, 0.5, 0.4339], ["Si", 0.5, 0.8333, 0.4339], ["Si", 0.5, 0.3333, 0.4339], ["Si", 0.6667, 0.6667, 0.4339], ["Si", 0.8333, 0.0, 0.4339], ["Si", 0.6667, 0.1667, 0.4339], ["Si", 0.8333, 0.5, 0.4339], ["Si", 0.0, 0.8333, 0.4339], ["Si", 0.0, 0.3333, 0.4339], ["C", 1.0, 0.5, 0.4203], ["C", 0.1667, 0.8333, 0.4203], ["C", 0.0, 0.0, 0.4203], ["C", 0.1667, 0.3333, 0.4203], ["C", 0.3333, 0.6667, 0.4203], ["C", 0.3333, 0.1667, 0.4203], ["C", 0.5, 0.5, 0.4203], ["C", 0.6667, 0.8333, 0.4203], ["C", 0.5, 1.0, 0.4203], ["C", 0.6667, 0.3333, 0.4203], ["C", 0.8333, 0.6667, 0.4203], ["C", 0.8333, 0.1667, 0.4203], ["Si", 1.0, 0.5, 0.3789], ["Si", 0.1667, 0.8333, 0.3789], ["Si", 0.0, 0.0, 0.3789], ["Si", 0.1667, 0.3333, 0.3789], ["Si", 0.3333, 0.6667, 0.3789], ["Si", 0.3333, 0.1667, 0.3789], ["Si", 0.5, 0.5, 0.3789], ["Si", 0.6667, 0.8333, 0.3789], ["Si", 0.5, 1.0, 0.3789], ["Si", 0.6667, 0.3333, 0.3789], ["Si", 0.8333, 0.6667, 0.3789], ["Si", 0.8333, 0.1667, 0.3789], ["C", 0.1667, 0.6667, 0.3651], ["C", 0.3333, 0.0, 0.3651], ["C", 0.1667, 0.1667, 0.3651], ["C", 0.3333, 0.5, 0.3651], ["C", 0.5, 0.8333, 0.3651], ["C", 0.5, 0.3333, 0.3651], ["C", 0.6667, 0.6667, 0.3651], ["C", 0.8333, 0.0, 0.3651], ["C", 0.6667, 0.1667, 0.3651], ["C", 0.8333, 0.5, 0.3651], ["C", 0.0, 0.8333, 0.3651], ["C", 0.0, 0.3333, 0.3651], ["H", 0.1667, 0.6667, 0.3417], ["H", 0.3333, 0.0, 0.3417], ["H", 0.1667, 0.1667, 0.3417], ["H", 0.3333, 0.5, 0.3417], ["H", 0.5, 0.8333, 0.3417], ["H", 0.5, 0.3333, 0.3417], ["H", 0.6667, 0.6667, 0.3417], ["H", 0.8333, 0.0, 0.3417], ["H", 0.6667, 0.1667, 0.3417], ["H", 0.8333, 0.5, 0.3417], ["H", 0.0, 0.8333, 0.3417], ["H", 0.0, 0.3333, 0.3417], ["Si", 0.0045, 0.5028, 0.9996], ["Si", 0.1707, 0.8396, 0.9984], ["Si", 0.0012, 0.0032, 0.9996], ["Si", 0.1692, 0.3371, 0.0017], ["Si", 0.3328, 0.668, 0.0004], ["Si", 0.3334, 0.1691, 0.9998], ["Si", 0.5037, 0.5053, 0.0013], ["Si", 0.672, 0.8404, 0.9993], ["Si", 0.5007, 0.0063, 0.999], ["Si", 0.6674, 0.3379, 0.9997], ["Si", 0.8346, 0.6695, 0.9988], ["Si", 0.8364, 0.1708, 0.9992], ["C", 0.1682, 0.6714, 0.0134], ["C", 0.3343, 0.003, 0.0136], ["C", 0.168, 0.1692, 0.014], ["C", 0.3364, 0.5038, 0.0145], ["C", 0.5014, 0.8375, 0.0124], ["C", 0.5011, 0.3365, 0.0136], ["C", 0.6705, 0.6717, 0.0139], ["C", 0.8356, 0.004, 0.0139], ["C", 0.6675, 0.171, 0.0132], ["C", 0.8359, 0.5029, 0.0127], ["C", 0.0018, 0.8349, 0.0127], ["C", 0.0026, 0.3374, 0.0141], ["Si", 0.1668, 0.6678, 0.0548], ["Si", 0.3333, 0.0001, 0.0548], ["Si", 0.1666, 0.1667, 0.0551], ["Si", 0.334, 0.5008, 0.0555], ["Si", 0.5004, 0.8344, 0.0544], ["Si", 0.5001, 0.3335, 0.055], ["Si", 0.6679, 0.668, 0.055], ["Si", 0.8336, 0.0006, 0.0548], ["Si", 0.6666, 0.1673, 0.0546], ["Si", 0.8339, 0.5004, 0.0546], ["Si", 0.0002, 0.8333, 0.0544], ["Si", 0.0, 0.3338, 0.0551], ["C", 0.1667, 0.5, 0.0687], ["C", 0.3333, 0.8333, 0.0687], ["C", 0.1667, 1.0, 0.0687], ["C", 0.3333, 0.3333, 0.0687], ["C", 0.5, 0.6667, 0.0687], ["C", 0.5, 0.1667, 0.0687], ["C", 0.6667, 0.5, 0.0687], ["C", 0.8333, 0.8333, 0.0687], ["C", 0.6667, 1.0, 0.0687], ["C", 0.8333, 0.3333, 0.0687], ["C", 0.0, 0.6667, 0.0687], ["C", 0.0, 0.1667, 0.0687], ["Si", 0.1667, 0.5, 0.1101], ["Si", 0.3333, 0.8333, 0.1101], ["Si", 0.1667, 1.0, 0.1101], ["Si", 0.3333, 0.3333, 0.1101], ["Si", 0.5, 0.6667, 0.1101], ["Si", 0.5, 0.1667, 0.1101], ["Si", 0.6667, 0.5, 0.1101], ["Si", 0.8333, 0.8333, 0.1101], ["Si", 0.6667, 1.0, 0.1101], ["Si", 0.8333, 0.3333, 0.1101], ["Si", 0.0, 0.6667, 0.1101], ["Si", 0.0, 0.1667, 0.1101], ["C", 0.1667, 0.6667, 0.1239], ["C", 0.3333, 0.0, 0.1239], ["C", 0.1667, 0.1667, 0.1239], ["C", 0.3333, 0.5, 0.1239], ["C", 0.5, 0.8333, 0.1239], ["C", 0.5, 0.3333, 0.1239], ["C", 0.6667, 0.6667, 0.1239], ["C", 0.8333, 0.0, 0.1239], ["C", 0.6667, 0.1667, 0.1239], ["C", 0.8333, 0.5, 0.1239], ["C", 0.0, 0.8333, 0.1239], ["C", 0.0, 0.3333, 0.1239], ["Si", 0.1667, 0.6667, 0.1651], ["Si", 0.3333, 0.0, 0.1651], ["Si", 0.1667, 0.1667, 0.1651], ["Si", 0.3333, 0.5, 0.1651], ["Si", 0.5, 0.8333, 0.1651], ["Si", 0.5, 0.3333, 0.1651], ["Si", 0.6667, 0.6667, 0.1651], ["Si", 0.8333, 0.0, 0.1651], ["Si", 0.6667, 0.1667, 0.1651], ["Si", 0.8333, 0.5, 0.1651], ["Si", 0.0, 0.8333, 0.1651], ["Si", 0.0, 0.3333, 0.1651], ["C", 1.0, 0.5, 0.1788], ["C", 0.1667, 0.8333, 0.1788], ["C", 0.0, 0.0, 0.1788], ["C", 0.1667, 0.3333, 0.1788], ["C", 0.3333, 0.6667, 0.1788], ["C", 0.3333, 0.1667, 0.1788], ["C", 0.5, 0.5, 0.1788], ["C", 0.6667, 0.8333, 0.1788], ["C", 0.5, 1.0, 0.1788], ["C", 0.6667, 0.3333, 0.1788], ["C", 0.8333, 0.6667, 0.1788], ["C", 0.8333, 0.1667, 0.1788], ["Si", 1.0, 0.5, 0.2201], ["Si", 0.1667, 0.8333, 0.2201], ["Si", 0.0, 0.0, 0.2201], ["Si", 0.1667, 0.3333, 0.2201], ["Si", 0.3333, 0.6667, 0.2201], ["Si", 0.3333, 0.1667, 0.2201], ["Si", 0.5, 0.5, 0.2201], ["Si", 0.6667, 0.8333, 0.2201], ["Si", 0.5, 1.0, 0.2201], ["Si", 0.6667, 0.3333, 0.2201], ["Si", 0.8333, 0.6667, 0.2201], ["Si", 0.8333, 0.1667, 0.2201], ["C", 0.1667, 0.6667, 0.2339], ["C", 0.3333, 0.0, 0.2339], ["C", 0.1667, 0.1667, 0.2339], ["C", 0.3333, 0.5, 0.2339], ["C", 0.5, 0.8333, 0.2339], ["C", 0.5, 0.3333, 0.2339], ["C", 0.6667, 0.6667, 0.2339], ["C", 0.8333, 0.0, 0.2339], ["C", 0.6667, 0.1667, 0.2339], ["C", 0.8333, 0.5, 0.2339], ["C", 0.0, 0.8333, 0.2339], ["C", 0.0, 0.3333, 0.2339], ["H", 0.1667, 0.6667, 0.2573], ["H", 0.3333, 0.0, 0.2573], ["H", 0.1667, 0.1667, 0.2573], ["H", 0.3333, 0.5, 0.2573], ["H", 0.5, 0.8333, 0.2573], ["H", 0.5, 0.3333, 0.2573], ["H", 0.6667, 0.6667, 0.2573], ["H", 0.8333, 0.0, 0.2573], ["H", 0.6667, 0.1667, 0.2573], ["H", 0.8333, 0.5, 0.2573], ["H", 0.0, 0.8333, 0.2573], ["H", 0.0, 0.3333, 0.2573], ["O", 0.9609, 0.8016, 0.9087], ["Nb", 0.685, 0.0106, 0.7744], ["O", 0.8178, 0.1542, 0.6349], ["O", 0.0105, 0.3693, 0.8619], ["Nb", 0.1575, 0.6441, 0.6654], ["O", 0.6983, 0.3257, 0.8596], ["O", 0.3248, 0.1626, 0.9643], ["O", 0.0001, 0.6662, 0.6816], ["O", 0.994, 0.4816, 0.738], ["O", 0.23, 0.0848, 0.9136], ["O", 0.3524, 0.5818, 0.9147], ["Nb", 0.2836, 0.8914, 0.838], ["O", 0.7808, 0.9242, 0.7531], ["O", 0.9381, 0.0438, 0.9086], ["Nb", 0.3094, 0.0738, 0.7734], ["Nb", 0.9487, 0.1889, 0.8828], ["O", 0.4241, 0.1876, 0.7456], ["O", 0.1301, 0.9875, 0.7533], ["O", 0.508, 0.5039, 0.6349], ["Mg", 0.1563, 0.1759, 0.6628], ["O", 0.1867, 0.3358, 0.6353], ["O", 0.8309, 0.6635, 0.9623], ["O", 0.0067, 0.084, 0.793], ["Mg", 0.8452, 0.8672, 0.9378], ["O", 0.4968, 0.1691, 0.6851], ["O", 0.3558, 0.1771, 0.635], ["Mg", 0.3282, 0.4973, 0.6615], ["Mg", 0.9875, 0.9551, 0.8274], ["O", 0.9106, 0.8022, 0.7963], ["O", 0.3091, 0.8757, 0.908], ["Nb", 0.8736, 0.5325, 0.7208], ["O", 0.0976, 0.5795, 0.9105], ["Mg", 0.0012, 0.8423, 0.6612], ["Nb", 0.1648, 0.4865, 0.9366], ["O", 0.888, 0.7148, 0.7359], ["Mg", 0.1404, 0.1716, 0.9409], ["O", 0.8265, 0.8425, 0.6813], ["O", 0.7749, 0.1649, 0.7248], ["O", 0.4733, 0.997, 0.6347], ["Mg", 0.9101, 0.4556, 0.8831], ["O", 0.3257, 0.6493, 0.9645], ["Nb", 0.6402, 0.4863, 0.9352], ["O", 0.5336, 0.0217, 0.7592], ["Nb", 0.0229, 0.2555, 0.7811], ["O", 0.0231, 0.5137, 0.9634], ["O", 0.3064, 0.1872, 0.8028], ["Nb", 0.5087, 0.3346, 0.6651], ["O", 0.1466, 0.9386, 0.8493], ["O", 0.8344, 0.6727, 0.6349], ["O", 0.5308, 0.1492, 0.9126], ["Mg", 0.3123, 0.7155, 0.8905], ["O", 0.6611, 0.6718, 0.916], ["O", 0.1727, 0.3442, 0.9658], ["O", 0.062, 0.1374, 0.8557], ["Nb", 0.9259, 0.8696, 0.7604], ["Mg", 0.6901, 0.1875, 0.943], ["Mg", 0.5952, 0.1883, 0.7291], ["O", 0.1851, 0.0096, 0.678], ["O", 0.1797, 0.8476, 0.9619], ["Mg", 0.0083, 0.6804, 0.9377], ["O", 0.6756, 0.8388, 0.9636], ["O", 0.172, 0.8375, 0.6351], ["O", 0.306, 0.825, 0.6835], ["Nb", 0.666, 0.6891, 0.6646], ["O", 0.6754, 0.8299, 0.6345], ["O", 0.6626, 0.3492, 0.9628], ["Mg", 0.0715, 0.99, 0.8864], ["O", 0.7022, 0.4001, 0.7343], ["Nb", 0.3418, 0.9943, 0.6649], ["O", 0.7951, 0.5152, 0.9107], ["Mg", 0.8413, 0.0198, 0.6582], ["O", 0.1641, 0.3893, 0.8059], ["O", 0.2959, 0.9099, 0.7977], ["O", 0.6585, 0.3462, 0.6341], ["Nb", 0.8271, 0.6844, 0.8781], ["Mg", 0.8352, 0.4958, 0.6548], ["O", 0.01, 0.5228, 0.634], ["O", 0.466, 0.0184, 0.8532], ["O", 0.3067, 0.6516, 0.6356], ["Mg", 0.5088, 0.6823, 0.9448], ["O", 0.0719, 0.2806, 0.7423], ["Mg", 0.1783, 0.5022, 0.8405], ["O", 0.1045, 0.3202, 0.9134], ["O", 0.6292, 0.5614, 0.8608], ["O", 0.8381, 0.845, 0.8569], ["O", 0.0035, 0.0063, 0.6355], ["O", 0.932, 0.6242, 0.8591], ["Nb", 0.3379, 0.0178, 0.9336], ["O", 0.5165, 0.5161, 0.9652], ["O", 0.2427, 0.7058, 0.8489], ["O", 0.3212, 0.4424, 0.8563], ["Nb", 0.4754, 0.5477, 0.8817], ["O", 0.8275, 0.2063, 0.7862], ["O", 0.5033, 0.7355, 0.8723], ["Nb", 0.9496, 0.2922, 0.7091], ["O", 0.3518, 0.3359, 0.68], ["O", 0.484, 0.4017, 0.9099], ["Mg", 0.6666, 0.872, 0.8486], ["O", 0.7536, 0.0721, 0.8632], ["O", 0.8094, 0.2462, 0.9044], ["Mg", 0.2329, 0.2711, 0.8311], ["O", 0.8633, 0.3914, 0.6885], ["O", 0.5051, 0.6546, 0.6825], ["O", 0.0021, 0.004, 0.9644], ["O", 0.6322, 0.9068, 0.8077], ["O", 0.8357, 0.1778, 0.9645], ["O", 0.988, 0.177, 0.6846], ["Nb", 0.6363, 0.1607, 0.877], ["O", 0.1644, 0.5031, 0.6855], ["O", 0.6725, 0.5095, 0.6796], ["O", 0.4977, 0.0236, 0.9631]]}, "structure_after_r2scan": {"lattice_angstrom": [[9.228, 5.328, 0.0], [-9.228, 5.328, 0.0], [0.0, 0.0, 45.749]], "sites_fractional": [["Si", 0.0028, 0.5, 0.598], ["Si", 0.1679, 0.8325, 0.5984], ["Si", 0.0007, 0.9998, 0.5992], ["Si", 0.1689, 0.3318, 0.6001], ["Si", 0.3302, 0.6636, 0.5995], ["Si", 0.3362, 0.1667, 0.5984], ["Si", 0.5013, 0.4992, 0.5985], ["Si", 0.6681, 0.8323, 0.5987], ["Si", 0.4981, 0.9992, 0.5992], ["Si", 0.6644, 0.3312, 0.5982], ["Si", 0.8337, 0.6664, 0.5987], ["Si", 0.8308, 0.1639, 0.6005], ["C", 0.1679, 0.6671, 0.5847], ["C", 0.3326, 0.9993, 0.5849], ["C", 0.1681, 0.1654, 0.5856], ["C", 0.3346, 0.5, 0.5857], ["C", 0.4994, 0.8318, 0.5866], ["C", 0.4998, 0.3332, 0.5848], ["C", 0.6671, 0.6655, 0.5851], ["C", 0.8339, 0.9989, 0.5853], ["C", 0.6651, 0.1653, 0.5856], ["C", 0.8336, 0.4988, 0.5855], ["C", 0.0007, 0.8325, 0.5856], ["C", 0.0008, 0.3317, 0.5862], ["Si", 0.1671, 0.6668, 0.5437], ["Si", 0.333, 0.9999, 0.5438], ["Si", 0.1668, 0.1664, 0.5442], ["Si", 0.3334, 0.5, 0.5442], ["Si", 0.4998, 0.8329, 0.5444], ["Si", 0.4996, 0.3332, 0.5437], ["Si", 0.6667, 0.6665, 0.5439], ["Si", 0.8335, 0.9999, 0.5442], ["Si", 0.6664, 0.1663, 0.5443], ["Si", 0.8333, 0.4996, 0.544], ["Si", 0.0, 0.8332, 0.5441], ["Si", 0.0, 0.3326, 0.5446], ["C", 0.1667, 0.5, 0.5303], ["C", 0.3333, 0.8333, 0.5303], ["C", 0.1667, 1.0, 0.5303], ["C", 0.3333, 0.3333, 0.5303], ["C", 0.5, 0.6667, 0.5303], ["C", 0.5, 0.1667, 0.5303], ["C", 0.6667, 0.5, 0.5303], ["C", 0.8333, 0.8333, 0.5303], ["C", 0.6667, 1.0, 0.5303], ["C", 0.8333, 0.3333, 0.5303], ["C", 0.0, 0.6667, 0.5303], ["C", 0.0, 0.1667, 0.5303], ["Si", 0.1667, 0.5, 0.4889], ["Si", 0.3333, 0.8333, 0.4889], ["Si", 0.1667, 1.0, 0.4889], ["Si", 0.3333, 0.3333, 0.4889], ["Si", 0.5, 0.6667, 0.4889], ["Si", 0.5, 0.1667, 0.4889], ["Si", 0.6667, 0.5, 0.4889], ["Si", 0.8333, 0.8333, 0.4889], ["Si", 0.6667, 1.0, 0.4889], ["Si", 0.8333, 0.3333, 0.4889], ["Si", 0.0, 0.6667, 0.4889], ["Si", 0.0, 0.1667, 0.4889], ["C", 0.1667, 0.6667, 0.4752], ["C", 0.3333, 0.0, 0.4752], ["C", 0.1667, 0.1667, 0.4752], ["C", 0.3333, 0.5, 0.4752], ["C", 0.5, 0.8333, 0.4752], ["C", 0.5, 0.3333, 0.4752], ["C", 0.6667, 0.6667, 0.4752], ["C", 0.8333, 0.0, 0.4752], ["C", 0.6667, 0.1667, 0.4752], ["C", 0.8333, 0.5, 0.4752], ["C", 0.0, 0.8333, 0.4752], ["C", 0.0, 0.3333, 0.4752], ["Si", 0.1667, 0.6667, 0.4339], ["Si", 0.3333, 0.0, 0.4339], ["Si", 0.1667, 0.1667, 0.4339], ["Si", 0.3333, 0.5, 0.4339], ["Si", 0.5, 0.8333, 0.4339], ["Si", 0.5, 0.3333, 0.4339], ["Si", 0.6667, 0.6667, 0.4339], ["Si", 0.8333, 0.0, 0.4339], ["Si", 0.6667, 0.1667, 0.4339], ["Si", 0.8333, 0.5, 0.4339], ["Si", 0.0, 0.8333, 0.4339], ["Si", 0.0, 0.3333, 0.4339], ["C", 1.0, 0.5, 0.4203], ["C", 0.1667, 0.8333, 0.4203], ["C", 0.0, 0.0, 0.4203], ["C", 0.1667, 0.3333, 0.4203], ["C", 0.3333, 0.6667, 0.4203], ["C", 0.3333, 0.1667, 0.4203], ["C", 0.5, 0.5, 0.4203], ["C", 0.6667, 0.8333, 0.4203], ["C", 0.5, 1.0, 0.4203], ["C", 0.6667, 0.3333, 0.4203], ["C", 0.8333, 0.6667, 0.4203], ["C", 0.8333, 0.1667, 0.4203], ["Si", 1.0, 0.5, 0.3789], ["Si", 0.1667, 0.8333, 0.3789], ["Si", 0.0, 0.0, 0.3789], ["Si", 0.1667, 0.3333, 0.3789], ["Si", 0.3333, 0.6667, 0.3789], ["Si", 0.3333, 0.1667, 0.3789], ["Si", 0.5, 0.5, 0.3789], ["Si", 0.6667, 0.8333, 0.3789], ["Si", 0.5, 1.0, 0.3789], ["Si", 0.6667, 0.3333, 0.3789], ["Si", 0.8333, 0.6667, 0.3789], ["Si", 0.8333, 0.1667, 0.3789], ["C", 0.1667, 0.6667, 0.3651], ["C", 0.3333, 0.0, 0.3651], ["C", 0.1667, 0.1667, 0.3651], ["C", 0.3333, 0.5, 0.3651], ["C", 0.5, 0.8333, 0.3651], ["C", 0.5, 0.3333, 0.3651], ["C", 0.6667, 0.6667, 0.3651], ["C", 0.8333, 0.0, 0.3651], ["C", 0.6667, 0.1667, 0.3651], ["C", 0.8333, 0.5, 0.3651], ["C", 0.0, 0.8333, 0.3651], ["C", 0.0, 0.3333, 0.3651], ["H", 0.1667, 0.6667, 0.3417], ["H", 0.3333, 0.0, 0.3417], ["H", 0.1667, 0.1667, 0.3417], ["H", 0.3333, 0.5, 0.3417], ["H", 0.5, 0.8333, 0.3417], ["H", 0.5, 0.3333, 0.3417], ["H", 0.6667, 0.6667, 0.3417], ["H", 0.8333, 0.0, 0.3417], ["H", 0.6667, 0.1667, 0.3417], ["H", 0.8333, 0.5, 0.3417], ["H", 0.0, 0.8333, 0.3417], ["H", 0.0, 0.3333, 0.3417], ["Si", 0.0019, 0.4993, 0.0002], ["Si", 0.1675, 0.8359, 0.999], ["Si", 0.9981, 0.9998, 0.9997], ["Si", 0.1668, 0.3336, 0.0023], ["Si", 0.3294, 0.664, 0.0004], ["Si", 0.3308, 0.1657, 0.0], ["Si", 0.501, 0.502, 0.0017], ["Si", 0.6687, 0.8367, 0.9992], ["Si", 0.4975, 0.0024, 0.9995], ["Si", 0.6645, 0.3347, 0.0001], ["Si", 0.8319, 0.6661, 0.999], ["Si", 0.8337, 0.1679, 0.9993], ["C", 0.1658, 0.6685, 0.0135], ["C", 0.3318, 0.0001, 0.0138], ["C", 0.1656, 0.1661, 0.0141], ["C", 0.3341, 0.5009, 0.0146], ["C", 0.4985, 0.834, 0.0123], ["C", 0.4985, 0.3334, 0.0137], ["C", 0.6682, 0.6689, 0.0138], ["C", 0.8329, 0.0012, 0.0137], ["C", 0.6651, 0.168, 0.0133], ["C", 0.8337, 0.5, 0.0127], ["C", 0.9992, 0.8322, 0.0128], ["C", 0.0001, 0.3341, 0.0143], ["Si", 0.1665, 0.6673, 0.0549], ["Si", 0.3328, 0.9997, 0.0549], ["Si", 0.1662, 0.1661, 0.0551], ["Si", 0.3336, 0.5003, 0.0555], ["Si", 0.4998, 0.8336, 0.0544], ["Si", 0.4995, 0.3329, 0.0551], ["Si", 0.6676, 0.6676, 0.055], ["Si", 0.8331, 0.0001, 0.0547], ["Si", 0.6662, 0.1668, 0.0547], ["Si", 0.8335, 0.4999, 0.0547], ["Si", 0.9997, 0.8328, 0.0545], ["Si", 0.9996, 0.3332, 0.0552], ["C", 0.1667, 0.5, 0.0687], ["C", 0.3333, 0.8333, 0.0687], ["C", 0.1667, 1.0, 0.0687], ["C", 0.3333, 0.3333, 0.0687], ["C", 0.5, 0.6667, 0.0687], ["C", 0.5, 0.1667, 0.0687], ["C", 0.6667, 0.5, 0.0687], ["C", 0.8333, 0.8333, 0.0687], ["C", 0.6667, 1.0, 0.0687], ["C", 0.8333, 0.3333, 0.0687], ["C", 0.0, 0.6667, 0.0687], ["C", 0.0, 0.1667, 0.0687], ["Si", 0.1667, 0.5, 0.1101], ["Si", 0.3333, 0.8333, 0.1101], ["Si", 0.1667, 1.0, 0.1101], ["Si", 0.3333, 0.3333, 0.1101], ["Si", 0.5, 0.6667, 0.1101], ["Si", 0.5, 0.1667, 0.1101], ["Si", 0.6667, 0.5, 0.1101], ["Si", 0.8333, 0.8333, 0.1101], ["Si", 0.6667, 1.0, 0.1101], ["Si", 0.8333, 0.3333, 0.1101], ["Si", 0.0, 0.6667, 0.1101], ["Si", 0.0, 0.1667, 0.1101], ["C", 0.1667, 0.6667, 0.1239], ["C", 0.3333, 0.0, 0.1239], ["C", 0.1667, 0.1667, 0.1239], ["C", 0.3333, 0.5, 0.1239], ["C", 0.5, 0.8333, 0.1239], ["C", 0.5, 0.3333, 0.1239], ["C", 0.6667, 0.6667, 0.1239], ["C", 0.8333, 0.0, 0.1239], ["C", 0.6667, 0.1667, 0.1239], ["C", 0.8333, 0.5, 0.1239], ["C", 0.0, 0.8333, 0.1239], ["C", 0.0, 0.3333, 0.1239], ["Si", 0.1667, 0.6667, 0.1651], ["Si", 0.3333, 0.0, 0.1651], ["Si", 0.1667, 0.1667, 0.1651], ["Si", 0.3333, 0.5, 0.1651], ["Si", 0.5, 0.8333, 0.1651], ["Si", 0.5, 0.3333, 0.1651], ["Si", 0.6667, 0.6667, 0.1651], ["Si", 0.8333, 0.0, 0.1651], ["Si", 0.6667, 0.1667, 0.1651], ["Si", 0.8333, 0.5, 0.1651], ["Si", 0.0, 0.8333, 0.1651], ["Si", 0.0, 0.3333, 0.1651], ["C", 1.0, 0.5, 0.1788], ["C", 0.1667, 0.8333, 0.1788], ["C", 0.0, 0.0, 0.1788], ["C", 0.1667, 0.3333, 0.1788], ["C", 0.3333, 0.6667, 0.1788], ["C", 0.3333, 0.1667, 0.1788], ["C", 0.5, 0.5, 0.1788], ["C", 0.6667, 0.8333, 0.1788], ["C", 0.5, 1.0, 0.1788], ["C", 0.6667, 0.3333, 0.1788], ["C", 0.8333, 0.6667, 0.1788], ["C", 0.8333, 0.1667, 0.1788], ["Si", 1.0, 0.5, 0.2201], ["Si", 0.1667, 0.8333, 0.2201], ["Si", 0.0, 0.0, 0.2201], ["Si", 0.1667, 0.3333, 0.2201], ["Si", 0.3333, 0.6667, 0.2201], ["Si", 0.3333, 0.1667, 0.2201], ["Si", 0.5, 0.5, 0.2201], ["Si", 0.6667, 0.8333, 0.2201], ["Si", 0.5, 1.0, 0.2201], ["Si", 0.6667, 0.3333, 0.2201], ["Si", 0.8333, 0.6667, 0.2201], ["Si", 0.8333, 0.1667, 0.2201], ["C", 0.1667, 0.6667, 0.2339], ["C", 0.3333, 0.0, 0.2339], ["C", 0.1667, 0.1667, 0.2339], ["C", 0.3333, 0.5, 0.2339], ["C", 0.5, 0.8333, 0.2339], ["C", 0.5, 0.3333, 0.2339], ["C", 0.6667, 0.6667, 0.2339], ["C", 0.8333, 0.0, 0.2339], ["C", 0.6667, 0.1667, 0.2339], ["C", 0.8333, 0.5, 0.2339], ["C", 0.0, 0.8333, 0.2339], ["C", 0.0, 0.3333, 0.2339], ["H", 0.1667, 0.6667, 0.2573], ["H", 0.3333, 0.0, 0.2573], ["H", 0.1667, 0.1667, 0.2573], ["H", 0.3333, 0.5, 0.2573], ["H", 0.5, 0.8333, 0.2573], ["H", 0.5, 0.3333, 0.2573], ["H", 0.6667, 0.6667, 0.2573], ["H", 0.8333, 0.0, 0.2573], ["H", 0.6667, 0.1667, 0.2573], ["H", 0.8333, 0.5, 0.2573], ["H", 0.0, 0.8333, 0.2573], ["H", 0.0, 0.3333, 0.2573], ["O", 0.9508, 0.7856, 0.9083], ["Nb", 0.6751, 0.9747, 0.7741], ["O", 0.8186, 0.1495, 0.635], ["O", 0.9977, 0.3521, 0.8628], ["Nb", 0.1571, 0.637, 0.6653], ["O", 0.6895, 0.3082, 0.8595], ["O", 0.3209, 0.1566, 0.9643], ["O", 0.9989, 0.6546, 0.6817], ["O", 0.9784, 0.4516, 0.7381], ["O", 0.2186, 0.0671, 0.9142], ["O", 0.3417, 0.565, 0.9151], ["Nb", 0.2705, 0.8759, 0.8372], ["O", 0.7535, 0.8722, 0.7529], ["O", 0.9218, 0.0239, 0.9085], ["Nb", 0.2726, 0.0503, 0.7737], ["Nb", 0.9344, 0.1729, 0.8844], ["O", 0.421, 0.1528, 0.7508], ["O", 0.107, 0.9774, 0.7491], ["O", 0.5088, 0.4993, 0.6352], ["Mg", 0.1609, 0.1681, 0.661], ["O", 0.1871, 0.331, 0.6351], ["O", 0.8274, 0.659, 0.9624], ["O", 0.9627, 0.0551, 0.7915], ["Mg", 0.8405, 0.8547, 0.9389], ["O", 0.4925, 0.1591, 0.6854], ["O", 0.353, 0.1714, 0.6352], ["Mg", 0.3291, 0.4909, 0.6609], ["Mg", 0.9777, 0.9431, 0.8269], ["O", 0.9273, 0.7924, 0.7959], ["O", 0.305, 0.8605, 0.9094], ["Nb", 0.8581, 0.502, 0.7203], ["O", 0.0876, 0.5653, 0.9104], ["Mg", 0.0005, 0.8341, 0.6608], ["Nb", 0.156, 0.4748, 0.9373], ["O", 0.8773, 0.6812, 0.7371], ["Mg", 0.1454, 0.1656, 0.9421], ["O", 0.8266, 0.8334, 0.6816], ["O", 0.7694, 0.1409, 0.7201], ["O", 0.4737, 0.993, 0.6347], ["Mg", 0.8969, 0.4379, 0.884], ["O", 0.3187, 0.6417, 0.9645], ["Nb", 0.6291, 0.4753, 0.9355], ["O", 0.5293, 0.9705, 0.7546], ["Nb", 0.9979, 0.2349, 0.7796], ["O", 0.0187, 0.5068, 0.9638], ["O", 0.2637, 0.1614, 0.803], ["Nb", 0.5088, 0.3265, 0.6653], ["O", 0.1347, 0.9196, 0.85], ["O", 0.8333, 0.6667, 0.635], ["O", 0.5212, 0.138, 0.9129], ["Mg", 0.2991, 0.6987, 0.8904], ["O", 0.6517, 0.6586, 0.9162], ["O", 0.1699, 0.3384, 0.9662], ["O", 0.0463, 0.1186, 0.8561], ["Nb", 0.9115, 0.8399, 0.7594], ["Mg", 0.6815, 0.179, 0.9435], ["Mg", 0.5845, 0.1526, 0.7295], ["O", 0.1845, 0.0013, 0.6778], ["O", 0.1748, 0.8412, 0.9623], ["Mg", 0.001, 0.6687, 0.9378], ["O", 0.6696, 0.8316, 0.9635], ["O", 0.1718, 0.8323, 0.6351], ["O", 0.3067, 0.8175, 0.6835], ["Nb", 0.6657, 0.682, 0.6646], ["O", 0.6755, 0.8244, 0.6347], ["O", 0.6564, 0.343, 0.9632], ["Mg", 0.0598, 0.9753, 0.8866], ["O", 0.6879, 0.3665, 0.7334], ["Nb", 0.3399, 0.9849, 0.6644], ["O", 0.7828, 0.4994, 0.9109], ["Mg", 0.8427, 0.012, 0.6573], ["O", 0.1331, 0.3643, 0.8061], ["O", 0.2793, 0.8985, 0.7965], ["O", 0.6566, 0.3401, 0.6342], ["Nb", 0.8157, 0.6681, 0.8779], ["Mg", 0.8351, 0.4904, 0.6543], ["O", 0.0095, 0.5176, 0.6339], ["O", 0.4487, 0.0041, 0.8533], ["O", 0.3064, 0.6464, 0.6355], ["Mg", 0.502, 0.6749, 0.9447], ["O", 0.0589, 0.2571, 0.7416], ["Mg", 0.1587, 0.4864, 0.84], ["O", 0.0911, 0.3033, 0.9144], ["O", 0.6161, 0.542, 0.8617], ["O", 0.8266, 0.8259, 0.856], ["O", 0.0036, 0.9993, 0.6352], ["O", 0.9186, 0.6046, 0.8594], ["Nb", 0.33, 0.0041, 0.9342], ["O", 0.5111, 0.5101, 0.9655], ["O", 0.2305, 0.6916, 0.8486], ["O", 0.3065, 0.4318, 0.8562], ["Nb", 0.4619, 0.5315, 0.8818], ["O", 0.8013, 0.1829, 0.782], ["O", 0.4924, 0.7201, 0.8732], ["Nb", 0.9458, 0.2746, 0.7073], ["O", 0.3536, 0.3303, 0.6801], ["O", 0.47, 0.3878, 0.9106], ["Mg", 0.6558, 0.855, 0.8492], ["O", 0.7375, 0.0528, 0.8645], ["O", 0.7969, 0.23, 0.9048], ["Mg", 0.2105, 0.2589, 0.8319], ["O", 0.8589, 0.3771, 0.6871], ["O", 0.5056, 0.6473, 0.6828], ["O", 0.9989, 0.9988, 0.9644], ["O", 0.6146, 0.8823, 0.8087], ["O", 0.8315, 0.1758, 0.9646], ["O", 0.9953, 0.1678, 0.6833], ["Nb", 0.6219, 0.1432, 0.8771], ["O", 0.1631, 0.4952, 0.6852], ["O", 0.6733, 0.5009, 0.6802], ["O", 0.4918, 0.017, 0.9634]]}, "definitions": "The barrier for holes is the channel's valence edge less the insulator's, and that for electrons is the insulator's conduction edge less the channel's. By our own rule, the glass's valence edge passes over one filled level for every 20 anions, which in oxides usually puts it 0.2 to 0.7 eV under the highest, and with nitrogen can put it further. Its conduction edge passes over up to as many empty levels that are spread over fewer than ten atoms.", "run_times": ["r²SCAN and HSE06 on the channel's crystal (8 atoms): 8 s on 16 vCPUs (Intel Xeon).", "melt, quench and vibrations of the glass with PET-MAD, 6 runs (110 atoms): 2,274 to 3,875 s each on 4 vCPUs (AMD EPYC).", "r²SCAN relaxation of the glass in the DFT code, 6 runs (110 atoms): 249 to 923 s each on 16 vCPUs (AMD EPYC, Intel Xeon).", "levels of the glass in the DFT code, once with HSE06 and twice with dielectric-dependent PBE0, 6 runs (110 atoms): 264 to 522 s each on 16 vCPUs (AMD EPYC, Intel Xeon).", "melt and quench of the insulator on the channel with PET-MAD, 10 runs (279 atoms): 679 to 2,061 s each on 16 vCPUs (AMD EPYC, Intel Xeon).", "r²SCAN relaxation of the stack in the DFT code, 10 runs (375 atoms): 231 to 369 s each on 16 vCPUs (AMD EPYC, Intel Xeon)."]}